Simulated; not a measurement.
{"formula": "BaSn4Te5", "space_group": "Immm", "property": "lattice thermal conductivity", "of": {"temperature_K": 300}, "method": {"name": "harmonic phonons by finite displacements in r²SCAN+rVV10", "program": "Our DFT code for the forces and phonopy 4.13 for the interpolation, with our own scripts for the force constants and sums", "known_error": "In our tests of r²SCAN, 11 of 136 crystals with a measured structure had an imaginary mode, and in 7 crystals whose lowest mode was at 20i to 73i cm⁻¹, VASP's lay within 9 cm⁻¹ of it."}, "notes": ["The values leave out spin–orbit coupling.", "The remaining notes are on the crystal's structure and ground state.", "Without spin–orbit coupling, a narrow gap in r²SCAN+rVV10 of a compound of Sb, Te, Hg or Tl can be too wide as well as too narrow.", "With spin–orbit coupling a gap in r²SCAN+rVV10 is usually too narrow, so it needn't be nearer the real one than the gap without."], "caution": "Some of these results are doubtful; see the notes after them.", "structure": {"cell": {"a": 4.562, "b": 6.501, "c": 23.077}, "sites": [["Ba", "2a", 0, 0, 0], ["Sn", "4i", 0, 0, 0.2038], ["Sn", "4i", 0, 0, 0.3976], ["Te", "2d", 0.5, 0, 0.5], ["Te", "4j", 0.5, 0, 0.1108], ["Te", "4j", 0.5, 0, 0.3025]], "relaxed_in": "r²SCAN+rVV10", "starting_structure": "a calculated one from the Alexandria database"}, "values": {"conductivity_W_per_m_K": null}, "ground_state": {"method": "r²SCAN+rVV10", "program": "our DFT code", "energy_above_hull_meV_per_atom": 51, "magnetic_order": "none"}, "notes_on_the_results": {"notes": ["No conductivity was calculated, since the Boltzmann equation needs every phonon to be real.", "There are imaginary modes at 3 of the 5 wavevectors that were calculated. The lowest calculated mode is 52i cm⁻¹ at Γ. It has 53% of its kinetic energy on Te and 47% on Sn, and moves the atoms mostly along b. So the crystal would distort at 0 K, unless zero-point motion prevents it. Heat can make such a structure stable, which harmonic phonons can't show."]}, "run_times": {"this_property": ["Our DFT code, r²SCAN+rVV10 single point, 49 runs: from 10 s (10 atoms, 200 k-points) to 66 s (20 atoms, 100 k-points) on 16 vCPUs (AMD EPYC), summing to 36 min.", "Our DFT code, r²SCAN DFPT permittivity and Born charges with their ground state (10 atoms, 120 k-points, 540-point k-mesh for the density and further k-points of its own for the field's response): 5.9 min on 16 vCPUs (AMD EPYC).", "phonopy, phonon spectrum and thermal properties from given force constants (10 atoms): 2 s on 4 vCPUs (AMD EPYC).", "phonopy, phonon density of states from given force constants (10 atoms): 1 s on 4 vCPUs (AMD EPYC).", "Together these used 11 vCPU-hours."]}}